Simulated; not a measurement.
{"formula": "Y2PtCu3Ga4", "space_group": "P-4m2", "property": "electric field gradients and quadrupole couplings", "method": {"name": "r²SCAN", "program": "dft", "known_error": "These runs use's own PAW data, which differ from the ground state's."}, "notes": ["The gradients are for atoms at rest. Vzz is the tensor's principal value of largest size. A coupling is the size of eQVzz/h, for the isotope's tabulated quadrupole moment Q (Stone, IAEA, INDC(NDS)-0833, 2021). A site's number counts its element's sites in the structure's order.", "Spin–orbit coupling is left out, which can move the gradients at and beside Pt. In our tests it moved some heavy elements' by next to nothing, and Bi's in Bi₂Se₃ by over half.", "We haven't compared a gradient at Pt with measurement, so the known error doesn't cover it."], "values": {"sites": {"Y": {"Vzz_1e21_V_per_m2": 1.91, "asymmetry": 0.25}, "Pt": {"Vzz_1e21_V_per_m2": -9.56, "asymmetry": 0.0, "Vzz_axis": "along c"}, "Cu1": {"Vzz_1e21_V_per_m2": 1.46, "asymmetry": 0.0, "isotope": "63Cu", "quadrupole_coupling_size_MHz": 7.79, "highest_NQR_line_MHz": 3.89}, "Cu2": {"Vzz_1e21_V_per_m2": 0.38, "asymmetry": 0.31, "isotope": "63Cu", "quadrupole_coupling_size_MHz": 2.0, "highest_NQR_line_MHz": 1.02}, "Ga1": {"Vzz_1e21_V_per_m2": -4.38, "asymmetry": 0.0, "isotope": "69Ga", "quadrupole_coupling_size_MHz": 18.1, "highest_NQR_line_MHz": 9.05}, "Ga2": {"Vzz_1e21_V_per_m2": -4.8, "asymmetry": 0.0, "isotope": "69Ga", "quadrupole_coupling_size_MHz": 19.9, "highest_NQR_line_MHz": 9.93}, "Ga3": {"Vzz_1e21_V_per_m2": 3.16, "asymmetry": 0.45, "isotope": "69Ga", "quadrupole_coupling_size_MHz": 13.0, "highest_NQR_line_MHz": 6.74}}}, "structure": {"cell": {"a": 4.098, "c": 10.199}, "sites": [["Y", "2g", 0, 0.5, 0.253], ["Pt", "1a", 0, 0, 0], ["Cu", "1b", 0.5, 0.5, 0], ["Cu", "2g", 0, 0.5, 0.6317], ["Ga", "1c", 0.5, 0.5, 0.5], ["Ga", "1d", 0, 0, 0.5], ["Ga", "2g", 0, 0.5, 0.8632]], "relaxed_in": "r²SCAN", "starting_structure": "a calculated one from the Alexandria database"}, "ground_state": {"method": "r²SCAN", "program": "dft", "energy_above_hull_meV_per_atom": 35, "magnetic_order": "none"}, "notes_on_the_results": {"notes": ["By Löwdin's projections in the DFT code, Pt's d orbitals hold 9.01 electrons, and dxy + dx²−y² − (dxz + dyz)/2 − dz² is −0.01, with z along the axis of Vzz. These counts move charge from anions to cations, so they compare only between sites with like neighbours, and to about 0.03 electron. A positive imbalance makes Vzz more positive, but uneven p orbitals, which aren't counted, often outweigh it.", "The gradient at Pt is what is left of large parts that cancel.", "At Y, Cu1, Cu2, Ga1, Ga2 and Ga3, a coarser mesh of k-points may change the gradient by up to a quarter, or by 0.04 × 10²¹ V/m² where it is small."]}, "run_times": {"this_property": ["r²SCAN single point with electric field gradients (10 atoms, 2,312 k-points): 2.6 min on 4 vCPUs (Intel Xeon).", "r²SCAN single point with electric field gradients on a coarser k-mesh as a check (10 atoms, 1,152 k-points): 39 s on 4 vCPUs (Intel Xeon).", "r²SCAN single point (10 atoms, 576 k-points): 61 s on 4 vCPUs (AMD EPYC).", "Together these used 17 vCPU-minutes."]}}